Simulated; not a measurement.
{"formula": "RhTiF6", "space_group": "P-1", "property": "altermagnetism and spin splitting", "method": {"name": "r²SCAN+U (U = 1.4 eV on Ti)", "program": "dft", "known_error": "Its classing of a given order agreed with a second analysis for all 137 antiferromagnets in our tests, so it is as sure as the calculated order and structure."}, "notes": ["These values belong to the calculated collinear order, which may well not be the real one, and another order would have others.", "In the calculated order, spins are opposed in all of the Rh–Rh pairs at 5.02 Å and in none at 5.14 Å. The real crystal's pattern can be another.", "The remaining notes are on the crystal's structure and ground state.", "r²SCAN+U can choose the wrong magnetic order, or give one to a crystal that really has none."], "caution": "The crystal's structure or ground state is in some doubt; see the notes after the results.", "values": {"is_altermagnet": false, "largest_spin_moment_within_a_sphere_μB": 0.69}, "structure": {"cell": {"a": 5.018, "b": 5.139, "c": 5.425, "alpha": 63.25, "beta": 89.66, "gamma": 61.3}, "sites": [["Rh", "1a", 0, 0, 0], ["Ti", "1f", 0.5, 0, 0.5], ["F", "2i", 0.1335, 0.134, 0.254], ["F", "2i", 0.2525, 0.1405, 0.7342], ["F", "2i", 0.4251, 0.437, 0.28]], "relaxed_in": "r²SCAN+U (U = 1.4 eV on Ti)", "starting_structure": "a calculated one from the Alexandria database"}, "ground_state": {"method": "r²SCAN+U", "program": "dft", "energy_above_hull_meV_per_atom": 65, "magnetic_order": "antiferromagnetic"}, "notes_on_the_results": {"notes": ["It isn't an altermagnet, since a translation takes one spin's atoms to the other's, which makes the two spins' bands the same at every k-point. None of the orders that were searched is one.", "The remaining notes are on the crystal's structure and ground state.", "The crystal has moments on Rh, which has no U, and in our tests on such compounds the gap in r²SCAN+U was typically a third of HSE06's.", "The ground state leaves out spin–orbit coupling, which is strong on Rh, and can change or remove the moments, and with them the order and any gap."]}}